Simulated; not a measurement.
{"formula": "Hf4AuGaC2", "space_group": "P-6m2", "property": "Bader charges", "method": {"name": "r²SCAN, with Bader's analysis of the density", "program": "our DFT code", "known_error": "In our tests on over 100 crystals, our DFT code's and VASP's mean charges of an element differed by 0.01 e in the median, and by about 0.3 e at most, in perchlorates, where our DFT code's match a calculation with all the electrons."}, "notes": ["Sites are numbered by element in the order of the structure's list, and are given only where an element's atoms differ by 0.05 e or more.", "A Bader charge is not an oxidation state: in a salt it's usually smaller, and in an alloy it also counts how the atoms share the space.", "Our own script averages the atoms' charges, and gives any maximum of the density on a bond between two like atoms of a non-metal or metalloid to those atoms.", "Electrons between the atoms, as in an electride, count as an atom's unless the density has a maximum there.", "The values leave out spin–orbit coupling."], "values": {"mean_charges_e": {"Hf": 1.74, "Au": -1.37, "Ga": -1.1, "C": -2.24}, "charges_of_unlike_sites_e": {"Hf1": 1.69, "Hf2": 1.79}, "mean_basin_volumes_Å3": {"Hf": 13.3, "Au": 25.5, "Ga": 23.7, "C": 13.9}}, "structure": {"cell": {"a": 3.279, "c": 13.985}, "sites": [["Hf", "2g", 0, 0, 0.3408], ["Hf", "2h", "1/3", "2/3", 0.1598], ["Au", "1a", 0, 0, 0], ["Ga", "1d", "1/3", "2/3", 0.5], ["C", "2i", "2/3", "1/3", 0.2519]], "relaxed_in": "r²SCAN", "starting_structure": "a calculated one from the Open Quantum Materials Database"}, "ground_state": {"method": "r²SCAN", "program": "our DFT code", "energy_above_hull_meV_per_atom": 51, "magnetic_order": "none"}, "run_times": {"this_property": ["Our DFT code, r²SCAN single point with Bader charges (8 atoms, 900 k-points): 47 s on 4 vCPUs (AMD EPYC)."]}}